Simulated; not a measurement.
{"formula": "Ba6N3H2Cl", "space_group": "P-3m1", "property": "orbital make-up of the electronic states", "method": {"name": "r²SCAN+rVV10, with Löwdin's projections of the states", "program": "our DFT code", "known_error": "In our tests on 61 crystals, our DFT code and VASP agreed within 0.05 eV on a centre and 1 point on a share nine times in ten, but another choice of orbitals often changes a share by 10 to 60% of itself, and typically moves a centre by 0.1 eV, or by 0.3 for an early metal's d and 0.7 for a metal's p."}, "notes": ["Our DFT code projects the states on free atoms' orbitals, made orthogonal by Löwdin's method, and our own script averages over energy, so counts and shares are approximate.", "A shell's centre is the mean energy of the middle 80% of its filled states, over all its element's atoms, and its marks are the means around their 10% and 90% points. Its count includes its share of the bonds, so a formally empty shell has one too.", "What a shell has below the lowest energy that is counted, as in the 2s bands of N, O and F, is left out, so its count can be short.", "Energies are from the valence-band top, and states are counted down to −12 eV, or −17 for Ba 5p. A shell may have gaps between its marks, so its centre is a mean and needn't be a level. Weight in a distant band can pull a mark far out, and the centre too.", "The shares of the highest filled and the lowest empty state are means over any states that are degenerate with them. Those within 0.3 eV can differ, since a flatter band nearby can outweigh that state.", "The rest of the states lies in shells that aren't named, such as most elements' outer s, or in no orbital, as between the atoms. Most metals' empty p shells aren't projected on, so their neighbours' counts and shares take in part of that weight.", "The empty d shell of Ba is projected on for the shares, and not for the counts.", "The d shell of Ba is wide enough to take in part of the neighbours' states, so its weight in the filled states can be too high.", "These states are calculated without spin–orbit coupling, which would split Ba 5p.", "The remaining notes are on the crystal's structure and ground state.", "The gap in r²SCAN+rVV10 is typically 20 to 30% too narrow, by our tests."], "structure": {"cell": {"a": 4.016, "c": 21.277}, "sites": [["Ba", "2c", 0, 0, 0.2496], ["Ba", "2d", "1/3", "2/3", 0.0701], ["Ba", "2d", "1/3", "2/3", 0.6103], ["N", "1a", 0, 0, 0], ["N", "2d", "1/3", "2/3", 0.3202], ["H", "2d", "1/3", "2/3", 0.8401], ["Cl", "1b", 0, 0, 0.5]], "relaxed_in": "r²SCAN+rVV10", "starting_structure": "a calculated one, made by putting other elements into a structure from the Materials Project or the Crystallography Open Database and relaxing it with the learned potential PET-OMat"}, "values": {"filled_shells": {"Ba 5p": {"electrons_per_atom": 6.0, "centre_eV": -12.52, "lower_mark_eV": -13.6, "upper_mark_eV": -11.5}, "N 2p": {"electrons_per_atom": 4.7, "centre_eV": -0.49, "lower_mark_eV": -0.9, "upper_mark_eV": -0.2}, "H 1s": {"electrons_per_atom": 1.6, "centre_eV": -2.8, "lower_mark_eV": -3.0, "upper_mark_eV": -1.9}, "Cl 3p": {"electrons_per_atom": 5.7, "centre_eV": -4.65, "lower_mark_eV": -5.0, "upper_mark_eV": -4.2}}, "shares_within_0.3_eV_of_the_valence_band_top_percent": {"N 2p": 70, "Ba 5d": 18, "H 1s": 3, "the rest": 8}, "shares_within_0.3_eV_of_the_conduction_band_bottom_percent": {"Ba 5d": 96, "N 2p": 1, "the rest": 3}, "shares_of_the_highest_filled_state_percent": {"N 2p": 73, "Ba 5d": 13, "H 1s": 4, "Cl 3p": 1, "the rest": 10}, "shares_of_the_lowest_empty_state_percent": {"Ba 5d": 98, "the rest": 2}}, "ground_state": {"method": "r²SCAN+rVV10", "program": "our DFT code", "energy_above_hull_meV_per_atom": 14, "magnetic_order": "none"}, "notes_on_the_results": {"notes": ["The highest energy at which Ba 5p holds most of the states is −12.05 eV, and the next band begins 1.45 eV above that."]}, "run_times": {"this_property": ["Our DFT code, r²SCAN+rVV10 single point with density of states, 2 runs (12 atoms, 147 k-points, 768-point k-mesh for the density of states): 13 to 26 s each on 16 vCPUs.", "Of these, the runs added for the analysis of the shells (methods run: r²SCAN+rVV10) used 6.9 vCPU-minutes.", "Of these, the runs added for the analysis of the band edges (methods run: r²SCAN+rVV10) used 3.5 vCPU-minutes.", "A calculation may also rest on runs that weren't added for it."]}}